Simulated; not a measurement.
{"formula": "Y4IrTe2Se", "space_group": "P2/m", "property": "surface energy and work function", "of": {"face": "(0 0 1)", "terminations": ["2 Te, with 2 Y at 2.03 Å beneath it as cut", "2 Y, with IrSe at 1.51 Å beneath it as cut"]}, "method": {"name": "r²SCAN+rVV10 on a slab", "program": "dft", "known_error": "In our r²SCAN tests on four faces of Fe and Ni, work functions were 0.25 to 1.0 eV too low, and Fe's mean surface energy matched measurement; other magnets' are untested."}, "notes": ["The slab was started in the crystal's magnetic order, and no other was tried at the face.", "The surface stress is rough: in our test on one face of a metal, it went from 0.8 to 1.9 N/m with the mesh and the thickness.", "The cut breaks 19.8 Y–Te (3.08 to 3.25 Å) bonds per nm², for the two new faces together.", "The slab's two sides differ, so its energy and stress are their means, and any pair of numbers is in the order of the terminations.", "The slab is bare and stoichiometric. A learned potential (PET-OMat) chose its cut and starting positions, from which r²SCAN+rVV10 relaxed it, with its middle held. A reconstruction may have been missed, and no other thickness was tried.", "The values leave out spin–orbit coupling."], "caution": "The crystal's structure or ground state is in some doubt; see the notes after the results.", "structure": {"cell": {"a": 7.352, "b": 4.13, "c": 7.463, "beta": 108.59}, "sites": [["Y", "2m", 0.2426, 0, 0.782], ["Y", "2n", 0.2191, 0.5, 0.2082], ["Ir", "1a", 0, 0, 0], ["Te", "1f", 0, 0.5, 0.5], ["Te", "1g", 0.5, 0, 0.5], ["Se", "1e", 0.5, 0.5, 0]], "relaxed_in": "r²SCAN+rVV10", "starting_structure": "a calculated one from the Alexandria database", "slab": {"atoms": 32, "thickness_A": 14.1, "surface_cell": {"a": 4.13, "b": 14.71, "gamma": 90.0}}}, "values": {"mean_surface_energy_J_per_m2": 1.26, "work_function_eV": [5.59, 3.35], "mean_tensile_surface_stress_averaged_over_directions_N_per_m": 0.1, "outer_atoms_move_out_from_slab_middle_A": [{"Te": {"least": -0.17, "greatest": -0.03}}, {"Y": -0.07}]}, "ground_state": {"method": "r²SCAN+rVV10", "program": "dft", "energy_above_hull_meV_per_atom": 30, "magnetic_order": "antiferromagnetic", "kind_of_order_is_decided_in_this_method": false}, "notes_on_the_results": {"notes": ["Another cut of this face gives 1.05 J/m², as the mean of its two sides.", "The remaining notes are on the crystal's structure and ground state.", "The magnetic order is undecided, since the lowest states are too close to rank with confidence. Only some starts reach its moments, and DFT often gives such a metal moments that the real one lacks, so this one's may not be real."]}, "run_times": {"this_property": ["The learned potential PET-OMat, first guess at the structure, which DFT may not use (16 atoms): 10 s on 4 vCPUs (AMD EPYC).", "The learned potential PET-OMat, screening and relaxations of candidate slabs, 3 runs (at most 96 atoms): from 41 s (1 face) to 4.2 min (13 faces) on 16 vCPUs (AMD EPYC), summing to 5.6 min.", "r²SCAN+rVV10 relaxation in a fixed cell, 4 runs (32 atoms, spin-polarised, cell with vacuum): from 1.9 min (27 k-points, 6 steps) to 10 min (25 k-points, 6 steps) on 16 vCPUs, summing to 20 min.", "r²SCAN+rVV10 single point, 7 runs (spin-polarised): from 1.9 min (16 atoms, 616 k-points) to 10 min (32 atoms, 56 k-points, cell with vacuum) on 16 vCPUs, summing to 36 min.", "Together these used 16 vCPU-hours.", "These runs were for 4 cuts of its faces together."]}}